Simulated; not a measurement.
{"formula": "Sr4PdPt3", "space_group": "Pmm2", "property": "optical response and colour of a metal", "method": {"name": "r²SCAN", "program": "dft", "known_error": "In our tests on 21 metals, its reflectance near 633 nm missed the measured one by 4 percentage points in the median, but by 19 to 28 in copper, TiN and AuAl₂, and in an earlier test by 38 in VN."}, "notes": ["The spectrum is that of independent particles, without local fields or spin–orbit coupling. The free electrons' damping isn't calculated, but taken as 0.1 eV. The transitions between bands are smeared by 0.1 eV, and their lifetimes, which would smooth peaks and dips, are left out.", "A reflectance is a flat surface's at normal incidence, and the colour is that of its mirror reflection in daylight. They and ε are means over polarisations. The film is free-standing and has that mean ε, and the sunlight is AM1.5G. The sphere is far smaller than the wavelength, and a value for a range is a mean over photon energy. The dip is the lowest clear local minimum from 390 to 750 nm, and its place is only rough."], "caution": "Some of these results are doubtful; see the notes after them.", "structure": {"cell": {"a": 4.232, "b": 4.505, "c": 11.138}, "sites": [["Sr", "1a", 0, 0, 0], ["Sr", "1b", 0, 0.5, 0.2772], ["Sr", "1c", 0.5, 0, 0.4934], ["Sr", "1d", 0.5, 0.5, 0.7776], ["Pd", "1a", 0, 0, 0.7066], ["Pt", "1b", 0, 0.5, 0.566], ["Pt", "1c", 0.5, 0, 0.2096], ["Pt", "1d", 0.5, 0.5, 0.0647]], "relaxed_in": "r²SCAN", "starting_structure": "a calculated one from the Alexandria database"}, "values": {"unscreened_plasma_energy_of_free_electrons_eV": null, "polarisation_of_plasmon_and_onset": "none, as they are those of the mean ε", "lowest_plasmon_eV": null, "interband_onset_eV": null, "reflectance_percent": {"450 nm": 45, "550 nm": 41, "633 nm": 41, "650 nm": 42}, "permittivity_at_633_nm": {"ε1": 3.2, "ε2": 12}, "dip_in_reflectance": {"wavelength_nm": 580, "reflectance_percent": 40}, "interband_ε2": {"0.5 eV": 33, "0.75 eV": 24, "1 eV": 20, "1.25 eV": 20, "1.5 eV": 17, "2 eV": 12, "3 eV": 11, "5 eV": 5.3}, "colour_CIELAB": {"L*": 70, "a*": 1, "b*": -4, "C*": 4}, "sunlight_absorbed_by_an_opaque_piece_percent": 54, "daylight_through_a_10_nm_film_percent": 36, "width_of_hyperbolic_range_eV": 0.0, "absorption_of_a_small_sphere_in_water_um2_per_um3": {"400 to 700 nm": 16, "700 to 1350 nm": 6.3}, "mean_interband_ε2_from_800_to_2500_nm": 22}, "ground_state": {"method": "r²SCAN", "program": "dft", "energy_above_hull_meV_per_atom": 21, "magnetic_order": "none"}, "notes_on_the_results": {"notes": ["In this method it is a semimetal, whose few free carriers depend on how the Fermi level is smeared. Their plasma energy comes out about 1.5 eV (1.0 along a, 1.9 along b and 1.4 along c), which is too rough to count as a value, and the plasmon gets none either.", "The mean ε₂ of the transitions between bands is already over 1 at 0.3 eV, the lowest energy that is looked at, so no onset is given.", "At 633 nm, by axis, ε is 6.5 + 11i along a, −1.7 + 15i along b and 4.9 + 8.6i along c. Depending on the polarisation, it reflects 39% along a, 51% along b and 33% along c, a contrast of 18 points.", "The absorption of a small sphere of it in water has no strong, clear peak between 0.5 and 5 eV, but rises to 98 μm² per μm³ by 5 eV. The sphere's plasmon needs ε₁ near −3.5 and a small ε₂.", "From 1.27 eV to 4.20 eV, ε₁ is negative for one polarisation and positive for another, and that is the widest of several such stretches. But to count as hyperbolic it has to be larger in size than ε₂ in both, and no such range is 0.05 eV wide. Within that stretch it comes nearest at 2.90 eV, where ε is 2.8 + 11i along a, −4.1 + 13i along b and 3.9 + 12i along c."]}, "run_times": {"this_property": ["r²SCAN single point with independent-particle optics (8 atoms, 288 k-points, 144-point k-mesh for the optics, 156 bands, k·p interpolation between the k-points): 2.4 min on 4 vCPUs (AMD EPYC)."]}}